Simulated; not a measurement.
{"material": "CuAu(101) on ZrN(001) (rock salt structure)", "family": "metal films on conducting carbides and nitrides", "design": {"metal": "CuAu(101)", "substrate": "ZrN(001)"}, "interface": "CuAu(101) on ZrN(001) (rock salt structure)", "metal_structure": "L1₀", "model": "A clean film on a clean face, at 0 K. It is strained to a common cell with at least six of its atoms to a layer, and never to a smaller one or a multiple of that, even where the two lattices match, so it usually meets the face at many different sites. The work of adhesion is the work to part them, or twice the metal's surface energy if that is less. The contact angle follows from it by the Young–Dupré equation.", "method": "r²SCAN+rVV10 with PAW at 450 eV, in the DFT code. The learned potential PET-MAD searched for the face's reconstruction and the film's placing, and DFT relaxed the lowest that it found, with the ceramic's lower half held and the film's outer layers rigid. There is no dipole correction. Each material's crystal and surface energy, and an insulator's band edges, were calculated once beforehand, and aren't among this design's timed runs.", "check_against_measurements": {"summary": "The work of adhesion was compared with published wetting, mostly read at second hand (Samsonov 1980, Xiao 1996, Nicholas 1998, Frage 2002, and others). Nearly all is of liquid drops, whose works were divided by 0.78, the median ratio of the liquids' measured tensions to the calculated surface energies. Only six pairs on these crystals were scored, too few for a verdict. Changes between Ag, Cu, Co and Ni on TiN were 0.89 J/m² off, against 1.68 for predicting none. The one change of substrate was 2.7 J/m² off, against a single doubtful angle for Co on ZrN, so the least change is supported only for a change of metal. On TiN and TiC, Ag, Cu, Co and Sn came out 0.5 to 1.2 J/m² too high. Pairs that reacted in the laboratory or were disputed were left out, though some are allowed here, such as Co on TiC. The angle was not scored, and the height is unchecked. Those six are all on the rock salt structure. Two that were found later, Cu on Mo₂C and Ag on Ti₂SnC, were missed by 0.1 and 0.2 J/m². The second was calculated to wet fully, so its value is just twice silver's surface energy. The other structures are unchecked, as are films of Sb, Bi and compounds.", "properties": {"work of adhesion": {"bar": "missed, with an error in a change of 1.30 J/m² where at most 0.45 was allowed, on 4 independent changes where 8 were needed", "least_change_taken_as_resolved": "1.5 J/m²"}}}, "warnings": ["The film is perfectly ordered, and none of its elements is let gather at a face. Its contact angle is only formal."], "work_of_adhesion_J_per_m2": 2.23, "work_to_part_J_per_m2": 2.23, "work_to_part_before_sides_relax_J_per_m2": 2.91, "work_to_part_by_PET_MAD_J_per_m2": 1.53, "given_back_as_sides_relax_J_per_m2": {"film": 0.02, "ceramic": 0.66}, "contact_angle_degrees": 54, "metal_surface_energy_J_per_m2": 1.41, "ceramic_surface_energy_mean_of_both_faces_J_per_m2": 1.92, "first_layer_above_highest_ceramic_atom_angstrom": 2.65, "first_layer_to_nearest_ceramic_atom": {"Au–Zr": {"least_angstrom": 2.87, "mean_angstrom": 2.93, "film_atoms": 5, "film_atoms_near_the_least": 5, "near_means_within_angstrom": 0.35}, "Au–N": {"least_angstrom": 3.12, "mean_angstrom": 3.16, "film_atoms": 5, "film_atoms_near_the_least": 5, "near_means_within_angstrom": 0.35}, "Cu–Zr": {"least_angstrom": 2.95, "mean_angstrom": 3.03, "film_atoms": 5, "film_atoms_near_the_least": 5, "near_means_within_angstrom": 0.35}, "Cu–N": {"least_angstrom": 3.18, "mean_angstrom": 3.25, "film_atoms": 5, "film_atoms_near_the_least": 5, "near_means_within_angstrom": 0.35}}, "in_the_top_angstrom_of_a_cell_of_the_bare_face": "1 N and 1 Zr", "area_angstrom2": 62.9, "film_principal_strains": [0.009, -0.0348], "angle_as_laid_between_film_shortest_in_plane_bond_and_face_shortest_repeat_degrees": 14.0, "k_mesh": [6, 2, 1], "crystals": ["CuAu is indexed in P4/mmm, with a = 2.845 Å, c = 3.533 Å, as DFT relaxed it. It started from the Crystallography Open Database's entry 9004223, which PET-MAD relaxed first."], "structure_relaxed_by_PET_MAD": {"cell_angstrom": [[3.237, 3.237, 0.0], [-9.71, 9.71, 0.0], [0.0, 0.0, 27.561]], "elements": ["Zr", "Zr", "Zr", "Zr", "Zr", "Zr", "N", "N", "N", "N", "N", "N", "Zr", "Zr", "Zr", "Zr", "Zr", "Zr", "N", "N", "N", "N", "N", "N", "Zr", "Zr", "Zr", "Zr", "Zr", "Zr", "N", "N", "N", "N", "N", "N", "Zr", "Zr", "Zr", "Zr", "Zr", "Zr", "N", "N", "N", "N", "N", "N", "Cu", "Cu", "Cu", "Cu", "Cu", "Au", "Au", "Au", "Au", "Au", "Cu", "Cu", "Cu", "Cu", "Cu", "Au", "Au", "Au", "Au", "Au", "Cu", "Cu", "Cu", "Cu", "Cu", "Au", "Au", "Au", "Au", "Au", "Cu", "Cu", "Cu", "Cu", "Cu", "Au", "Au", "Au", "Au", "Au"], "positions_angstrom": [[-4.855, 8.091, 5.649], [-4.855, 11.328, 5.649], [-1.618, 4.854, 5.649], [-1.618, 8.091, 5.649], [1.618, 1.618, 5.649], [1.618, 4.854, 5.649], [-6.473, 9.709, 5.5], [-6.473, 12.946, 5.5], [-3.236, 6.472, 5.5], [-3.236, 9.709, 5.5], [0.0, 3.236, 5.5], [0.0, 6.472, 5.5], [-6.473, 6.473, 7.828], [-6.473, 9.71, 7.828], [-3.236, 3.236, 7.828], [-3.236, 6.473, 7.828], [0.0, 0.0, 7.828], [-0.0, 3.236, 7.828], [-4.855, 8.091, 7.828], [-8.091, 8.091, 7.828], [-1.618, 4.855, 7.828], [-4.855, 4.855, 7.828], [1.618, 1.618, 7.828], [-1.618, 1.618, 7.828], [-4.86, 8.088, 10.13], [-8.088, 8.088, 10.124], [-1.625, 4.856, 10.114], [-4.859, 4.859, 10.124], [1.618, 1.613, 10.114], [-1.622, 1.617, 10.112], [-6.469, 9.71, 10.244], [-0.001, -0.005, 10.231], [-3.234, 6.476, 10.244], [-6.477, 6.468, 10.246], [0.001, 3.236, 10.23], [-3.24, 3.234, 10.232], [-3.253, 9.691, 12.559], [-6.473, 9.718, 12.563], [0.009, 6.475, 12.513], [-3.224, 6.47, 12.562], [3.24, 3.244, 12.51], [-0.015, 3.218, 12.524], [-4.87, 8.073, 12.322], [-8.08, 8.104, 12.326], [-1.624, 4.835, 12.312], [-4.84, 4.865, 12.326], [-8.11, 11.319, 12.312], [-1.613, 1.622, 12.324], [1.431, 6.618, 15.295], [-0.493, 8.567, 15.294], [-2.442, 10.506, 15.302], [-4.376, 12.458, 15.302], [-6.329, 14.38, 15.294], [2.075, 9.217, 15.176], [0.131, 11.145, 15.197], [-1.798, 13.08, 15.198], [-3.726, 15.024, 15.173], [-5.711, 16.944, 15.216], [2.661, 7.854, 17.535], [0.726, 9.785, 17.532], [-1.213, 11.735, 17.554], [-3.164, 13.674, 17.532], [-5.094, 15.609, 17.534], [0.079, 7.197, 17.577], [-1.865, 9.138, 17.576], [-3.807, 11.079, 17.578], [-5.749, 13.023, 17.578], [-7.696, 14.959, 17.58], [0.742, 5.923, 19.845], [-1.2, 7.865, 19.845], [-3.142, 9.807, 19.845], [-5.084, 11.749, 19.845], [-7.026, 13.691, 19.845], [1.389, 8.512, 19.845], [-0.553, 10.454, 19.845], [-2.495, 12.396, 19.845], [-4.436, 14.338, 19.845], [-6.378, 16.28, 19.845], [2.015, 7.196, 22.061], [0.073, 9.138, 22.061], [-1.868, 11.08, 22.061], [-3.81, 13.022, 22.061], [-5.752, 14.964, 22.061], [-0.574, 6.549, 22.061], [-2.516, 8.491, 22.061], [-4.458, 10.433, 22.061], [-6.4, 12.375, 22.061], [-8.342, 14.317, 22.061]]}, "structure_relaxed_by_DFT": {"cell_angstrom": [[3.237, 3.237, 0.0], [-9.71, 9.71, 0.0], [0.0, 0.0, 27.561]], "elements": ["Zr", "Zr", "Zr", "Zr", "Zr", "Zr", "N", "N", "N", "N", "N", "N", "Zr", "Zr", "Zr", "Zr", "Zr", "Zr", "N", "N", "N", "N", "N", "N", "Zr", "Zr", "Zr", "Zr", "Zr", "Zr", "N", "N", "N", "N", "N", "N", "Zr", "Zr", "Zr", "Zr", "Zr", "Zr", "N", "N", "N", "N", "N", "N", "Cu", "Cu", "Cu", "Cu", "Cu", "Au", "Au", "Au", "Au", "Au", "Cu", "Cu", "Cu", "Cu", "Cu", "Au", "Au", "Au", "Au", "Au", "Cu", "Cu", "Cu", "Cu", "Cu", "Au", "Au", "Au", "Au", "Au", "Cu", "Cu", "Cu", "Cu", "Cu", "Au", "Au", "Au", "Au", "Au"], "positions_angstrom": [[-4.855, 8.091, 5.649], [-4.855, 11.328, 5.649], [-1.618, 4.854, 5.649], [-1.618, 8.091, 5.649], [1.618, 1.618, 5.649], [1.618, 4.854, 5.649], [-6.473, 9.709, 5.5], [-6.473, 12.946, 5.5], [-3.236, 6.472, 5.5], [-3.236, 9.709, 5.5], [0.0, 3.236, 5.5], [0.0, 6.472, 5.5], [-6.473, 6.473, 7.828], [-6.473, 9.71, 7.828], [-3.236, 3.236, 7.828], [-3.236, 6.473, 7.828], [0.0, 0.0, 7.828], [0.0, 3.236, 7.828], [-4.855, 8.091, 7.828], [-8.091, 8.091, 7.828], [-1.618, 4.855, 7.828], [-4.855, 4.855, 7.828], [1.618, 1.618, 7.828], [-1.618, 1.618, 7.828], [-4.86, 8.087, 10.123], [-8.086, 8.09, 10.121], [-1.622, 4.856, 10.111], [-4.856, 4.86, 10.121], [1.619, 1.614, 10.111], [-1.619, 1.618, 10.11], [-6.471, 9.712, 10.222], [-0.003, -0.004, 10.211], [-3.234, 6.476, 10.222], [-6.478, 6.469, 10.223], [0.002, 3.238, 10.21], [-3.24, 3.234, 10.211], [-3.249, 9.697, 12.544], [-6.473, 9.718, 12.555], [0.009, 6.481, 12.508], [-3.228, 6.474, 12.555], [3.244, 3.246, 12.507], [-0.016, 3.221, 12.522], [-4.878, 8.069, 12.286], [-8.077, 8.114, 12.293], [-1.631, 4.833, 12.288], [-4.832, 4.87, 12.293], [-8.114, 11.316, 12.288], [-1.607, 1.63, 12.3], [1.439, 6.632, 15.267], [-0.476, 8.588, 15.275], [-2.435, 10.514, 15.26], [-4.359, 12.473, 15.276], [-6.316, 14.387, 15.268], [2.095, 9.231, 15.138], [0.144, 11.157, 15.15], [-1.791, 13.093, 15.15], [-3.716, 15.044, 15.138], [-5.71, 16.948, 15.177], [2.643, 7.84, 17.473], [0.708, 9.776, 17.46], [-1.232, 11.716, 17.482], [-3.172, 13.656, 17.46], [-5.108, 15.59, 17.473], [0.062, 7.184, 17.52], [-1.883, 9.123, 17.515], [-3.825, 11.065, 17.515], [-5.763, 13.01, 17.52], [-7.713, 14.944, 17.513], [0.749, 5.928, 19.748], [-1.193, 7.87, 19.748], [-3.135, 9.812, 19.748], [-5.077, 11.754, 19.748], [-7.019, 13.696, 19.748], [1.396, 8.518, 19.748], [-0.546, 10.46, 19.748], [-2.488, 12.402, 19.748], [-4.43, 14.344, 19.748], [-6.372, 16.285, 19.748], [2.022, 7.202, 21.964], [0.08, 9.144, 21.964], [-1.862, 11.086, 21.964], [-3.804, 13.028, 21.964], [-5.746, 14.97, 21.964], [-0.567, 6.555, 21.964], [-2.509, 8.496, 21.964], [-4.451, 10.438, 21.964], [-6.393, 12.38, 21.964], [-8.335, 14.322, 21.964]]}, "run_times": ["search of a film's placings with PET-MAD (88 atoms): 79 s on 16 vCPUs (AMD EPYC).", "r²SCAN+rVV10 relaxation of a slab, 5 runs (40 to 88 atoms): 72 to 221 s each on 16 vCPUs (AMD EPYC)."]}